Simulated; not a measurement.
{"formula": "NiCl2F2", "space_group": "P4/mbm", "property": "refractive index and optical absorption", "method": {"name": "r²SCAN+U+rVV10 by independent particles, moved to HSE06's gap, without excitons, local fields, phonons or spin–orbit coupling", "program": "dft", "known_error": "We have no test on magnets, and in our tests on 54 other crystals with direct gaps over 1.2 eV, it missed the refractive index measured below the gap by 3% on average."}, "notes": ["In a magnet one shift for all transitions is crude, and those within an ion's own shell, which colour many such crystals, are missing. Local fields would lower the index and the absorption most for light polarised perpendicular to its layers. In our tests on four layered semiconductors, that index less the one within the layers was 0.2 to 0.6 too high, so a large birefringence may be half the real one, and a small one many times too small or of the wrong sign.", "The onsets share the error of HSE06's gap. In our tests on 44 magnetic insulators of 3d metals, HSE06 missed the measured gap, mostly an edge of absorption, by 0.7 eV on average, and was usually too wide.", "Coordinates of k are in the reciprocal axes of the conventional cell.", "The remaining notes are on the crystal's structure and ground state.", "In our tests on five chlorides and bromides, the gap in r²SCAN with a U was up to 1.5 eV too narrow. We have tested no fluoride, whose gap may be several eV too narrow.", "r²SCAN+U+rVV10 can choose the wrong magnetic order, or give one to a crystal that really has none."], "values": {"refractive_index_at_long_wavelengths": 1.77, "electronic_permittivity": 3.14, "refractive_index_at_589_nm": 1.81, "refractive_index_at_589_nm_by_polarisation": {"across c": 1.91, "along c": 1.58}, "birefringence_at_long_wavelengths": 0.308, "birefringence_at_589_nm": 0.335, "abbe_number": 30, "onset_of_direct_absorption_at_1_per_μm_eV": 3.84, "onset_above_band_gap_eV": 0.86, "onset_of_direct_absorption_at_10_per_μm_eV": 4.96, "direct_absorption_at_589_nm_per_μm": 0, "efficiency_of_an_ideal_solar_cell_0.5_μm_thick_by_direct_absorption_percent": 0.3}, "structure": {"cell": {"a": 5.411, "c": 5.752}, "sites": [["Ni", "2a", 0, 0, 0], ["Cl", "4h", 0.1301, 0.6301, 0.5], ["F", "4g", 0.2957, 0.7957, 0]], "relaxed_in": "r²SCAN+U+rVV10 (U = 2.4 eV on Ni)", "starting_structure": "a calculated one from the Alexandria database"}, "ground_state": {"method": "r²SCAN+U+rVV10", "program": "dft", "energy_above_hull_meV_per_atom": 292, "magnetic_order": "antiferromagnetic"}, "notes_on_the_results": {"notes": ["Every transition is moved up by 1.20 eV, which makes the least direct gap 3.66 eV, as in HSE06. The band gap in HSE06 is 2.98 eV, and without phonons nothing is absorbed between the two.", "The transition across r²SCAN+U+rVV10's least direct gap, at a point near k = (0.18, 0.17, 0.02), is weak: its Kane energy 2|p|²/m is 0.01 eV, as a mean over polarisations (0.02 across c and 0.00 along c). No transition at that point up to 3.0 eV higher has a mean Kane energy of 1 eV.", "Some polarisation reaches 1 per μm at 3.78 eV, and at 3.94 eV all of them do, a spread of 0.16 eV. By axis, it is first reached at 3.78 eV across c and 3.94 eV along c.", "Up to 11 eV, the mean ε₂, smoothed by 0.1 eV, has peaks of 1.1 at 5.2 eV, 7.0 at 6.7 eV and 6.9 at 10.2 eV.", "Sunlight (AM1.5G) offers 2.0 mA/cm² above the band gap of 2.98 eV, of which a film 500 nm thick on a mirror, with no reflection at its front, absorbs 0.1 by direct transitions. With only the radiative loss of a perfect absorber with that gap, a film's efficiency would be 0.3%. With so indirect a gap a real film also absorbs with a phonon's help, as silicon does, and could be far more efficient.", "The remaining notes are on the crystal's structure and ground state.", "Another structure of this formula, one from Alexandria in space group C2/m, lies 140 meV per atom below the crystal."]}, "run_times": {"this_property": ["HSE06 single point with band energies (10 atoms, 54 k-points, bands at 4 k-points, spin-polarised): 45 s on 16 vCPUs (Intel Xeon).", "r²SCAN+U+rVV10 single point with independent-particle optics (10 atoms, 250 k-points, 91 bands, k·p interpolation between the k-points, spin-polarised): 42 s on 16 vCPUs (Intel Xeon).", "r²SCAN+U+rVV10 single point with independent-particle optics (10 atoms, 250 k-points, 1 k-point for the optics, 26 empty bands, spin-polarised): 20 s on 16 vCPUs (Intel Xeon).", "Together these used 29 vCPU-minutes."]}}